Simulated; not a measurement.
{"material": "amorphous Si₀.₈Mg₀.₂O₁.₈ on GaN", "family": "amorphous insulators on GaN and silicon carbide", "design": {"channel": "GaN", "host": "Si", "guest": "Mg", "share": 0.2, "nitrogen": 0}, "what": "one cell of amorphous Si₀.₈Mg₀.₂O₁.₈", "formula": "Mg8O72Si32", "method": "Quenched from the melt with the learned potential PET-MAD, which also gave the vibrations, and relaxed with its cell in r²SCAN (our DFT code). The gap with vibrations is from one snapshot, so its difference from the gap at rest is noisy. A gap is at Γ. It passes over one filled level for every 20 anions, and up to as many empty ones that are spread over fewer than ten atoms. The optical permittivity is from r²SCAN in VASP.", "check_against_measurements": {"summary": "Barriers for holes were compared with 18 photoemission values from three groups, mostly of simple oxides on GaN. A change of insulator within one group's values was 0.63 eV off, against 1.03 eV for predicting no change, but among the metal oxides alone it was hardly better than predicting no change. Barriers for electrons failed the same check (1.6 eV off, no better than no change), and oxynitrides, the interface's own dipole and the other properties are unchecked.", "properties": {"barrier for holes": {"bar": "missed, with an error in a change of 0.63 eV, where 0.5 was allowed and predicting no change gives 1.03", "least_change_taken_as_resolved": "0.65 eV"}}, "failed": {"barrier for electrons": "an error in a change of 1.63 eV, against a bar of 0.50 and 1.60 for predicting no change"}}, "known_limit": "Against 12 measured cases on GaN and SiC, ten of this method's conduction edges were within about 0.8 eV, as often high as low. MgO's was about 3 eV too low, and that of an oxide of Al and Ti 1.5 eV too high. So a change in the barrier for electrons between insulators was no better than predicting none.", "caveats": ["By our own rule, a cell is partly crystallised if its cations' strongest Bragg peak is over half a perfect crystal's. Glassy ones have 0.15 to 0.4 of it, and some lie between.", "The hybrid's gaps of these glasses can miss those of real films by about 2 eV either way. Silica's is 9.9 eV against a measured 8.9 (Afanas'ev and Stesmans, 2000), and MgO's barriers on GaN are 2.3 eV for holes and 0.1 for electrons, against a measured 1.2 and 2.8 (Supardan and colleagues, 2019)."], "quench_ps": 13.8, "partly_crystallised": false, "density_g_cm3": 2.324, "optical_permittivity_zz": 2.204, "gap_ev": {"r2scan": 4.929, "hse06": 6.038, "dielectric_dependent_pbe0": 8.849, "dielectric_dependent_pbe0_with_vibrations": 8.589}, "cations": {"Mg": {"anions_around": 4.375, "median_bond_angstrom": 1.993}, "Si": {"anions_around": 4.0, "median_bond_angstrom": 1.622}}, "largest_force_left_ev_angstrom": 0.022, "structure_from_learned_potential": {"lattice_angstrom": [[11.691, 0.0, 0.0], [0.0, 11.691, 0.0], [0.0, 0.0, 11.691]], "sites_fractional": [["Mg", 0.4125, 0.575, 0.1405], ["O", 0.8333, 0.1149, 0.7651], ["Si", 0.1809, 0.5439, 0.2792], ["O", 0.8411, 0.9795, 0.3762], ["Si", 0.9504, 0.2961, 0.5315], ["Si", 0.3819, 0.9412, 0.5203], ["Mg", 0.6938, 0.4375, 0.1908], ["O", 0.837, 0.5687, 0.13], ["O", 0.4309, 0.2891, 0.3971], ["O", 0.4862, 0.7409, 0.1067], ["O", 0.642, 0.48, 0.6058], ["Si", 0.5003, 0.0895, 0.1755], ["Si", 0.7598, 0.4191, 0.6444], ["O", 0.548, 0.6582, 0.5204], ["O", 0.8936, 0.711, 0.7036], ["O", 0.0595, 0.0396, 0.3778], ["O", 0.2828, 0.9756, 0.4306], ["Si", 0.1306, 0.5608, 0.9015], ["O", 0.2056, 0.9692, 0.2224], ["Mg", 0.6445, 0.0083, 0.9616], ["O", 0.7921, 0.2454, 0.0766], ["O", 0.4266, 0.4684, 0.532], ["Mg", 0.3677, 0.8753, 0.8344], ["Si", 0.4714, 0.3927, 0.0087], ["O", 0.0226, 0.5836, 0.819], ["O", 0.4503, 0.5237, 0.9531], ["O", 0.6049, 0.1267, 0.0865], ["O", 0.0982, 0.4441, 0.9664], ["O", 0.2229, 0.3047, 0.0883], ["O", 0.9075, 0.1755, 0.4743], ["Si", 0.6049, 0.7001, 0.1759], ["Si", 0.5206, 0.5456, 0.5993], ["O", 0.6653, 0.182, 0.8974], ["O", 0.503, 0.9191, 0.9406], ["O", 0.9044, 0.7608, 0.3734], ["Si", 0.1851, 0.9364, 0.6761], ["Si", 0.0348, 0.7415, 0.3288], ["O", 0.0428, 0.744, 0.1924], ["Si", 0.8909, 0.0228, 0.8549], ["O", 0.9033, 0.8813, 0.5625], ["O", 0.5853, 0.5661, 0.1834], ["O", 0.3874, 0.1517, 0.1353], ["Si", 0.9293, 0.0885, 0.3707], ["Mg", 0.1612, 0.2165, 0.6721], ["O", 0.0959, 0.8302, 0.6633], ["O", 0.9196, 0.7568, 0.0156], ["Mg", 0.3258, 0.2848, 0.2218], ["Si", 0.1514, 0.0715, 0.8805], ["Si", 0.956, 0.8311, 0.6786], ["Si", 0.1679, 0.9594, 0.3555], ["O", 0.2042, 0.2357, 0.3249], ["Si", 0.2076, 0.9506, 0.088], ["O", 0.6142, 0.2004, 0.4899], ["O", 0.7048, 0.8216, 0.4773], ["Si", 0.5805, 0.7685, 0.4419], ["Si", 0.3887, 0.3367, 0.5226], ["Si", 0.8878, 0.2654, 0.1758], ["O", 0.5014, 0.9511, 0.1613], ["Si", 0.3891, 0.5909, 0.8418], ["O", 0.8039, 0.6204, 0.9047], ["O", 0.8024, 0.9917, 0.9514], ["O", 0.2316, 0.4519, 0.3685], ["O", 0.4163, 0.4074, 0.1346], ["O", 0.6273, 0.322, 0.286], ["O", 0.4333, 0.2936, 0.9267], ["O", 0.2089, 0.0661, 0.0102], ["O", 0.2493, 0.3135, 0.5371], ["O", 0.0393, 0.355, 0.4373], ["O", 0.5975, 0.7512, 0.3049], ["O", 0.0972, 0.4706, 0.1884], ["O", 0.2096, 0.9535, 0.8183], ["O", 0.5359, 0.1147, 0.305], ["O", 0.0005, 0.2911, 0.101], ["O", 0.4481, 0.2619, 0.6239], ["Si", 0.0495, 0.7595, 0.0561], ["O", 0.4531, 0.0502, 0.5623], ["O", 0.0686, 0.6061, 0.3486], ["Si", 0.1086, 0.3728, 0.0835], ["Si", 0.5344, 0.1562, 0.5942], ["O", 0.1519, 0.0561, 0.6274], ["O", 0.0156, 0.0755, 0.8909], ["O", 0.2749, 0.6185, 0.2207], ["O", 0.4635, 0.5648, 0.7248], ["O", 0.8368, 0.3789, 0.5372], ["O", 0.8503, 0.3758, 0.2475], ["O", 0.615, 0.1155, 0.6984], ["O", 0.7069, 0.7415, 0.0902], ["O", 0.906, 0.1499, 0.2491], ["O", 0.3164, 0.8749, 0.0479], ["O", 0.0974, 0.8867, 0.0372], ["Si", 0.1735, 0.3309, 0.4132], ["Si", 0.8882, 0.6051, 0.7933], ["O", 0.9274, 0.9112, 0.7836], ["O", 0.125, 0.8287, 0.3838], ["O", 0.7233, 0.3112, 0.7224], ["O", 0.3882, 0.7232, 0.8634], ["Si", 0.7155, 0.1837, 0.7666], ["O", 0.3173, 0.8917, 0.6388], ["Si", 0.8344, 0.8607, 0.4461], ["Si", 0.6672, 0.2372, 0.0253], ["Si", 0.8156, 0.6674, 0.0369], ["Mg", 0.3069, 0.2104, 0.9837], ["O", 0.2537, 0.5469, 0.8377], ["O", 0.6136, 0.3653, 0.0357], ["O", 0.8337, 0.5014, 0.7241], ["O", 0.4728, 0.8537, 0.4654], ["Mg", 0.941, 0.5102, 0.245], ["O", 0.2111, 0.1839, 0.8319], ["O", 0.1313, 0.667, 0.9936], ["Si", 0.5622, 0.2383, 0.3653], ["Si", 0.4538, 0.8687, 0.0609], ["O", 0.0164, 0.2827, 0.6477]]}, "structure_after_r2scan": {"lattice_angstrom": [[11.477, 0.049, 0.247], [0.049, 11.972, 0.201], [0.247, 0.201, 11.685]], "sites_fractional": [["Mg", 0.4155, 0.5705, 0.1378], ["O", 0.8283, 0.1196, 0.7657], ["Si", 0.1776, 0.5438, 0.2757], ["O", 0.8366, 0.9833, 0.3835], ["Si", 0.9483, 0.2899, 0.5311], ["Si", 0.3826, 0.9404, 0.5102], ["Mg", 0.6887, 0.4319, 0.1875], ["O", 0.8423, 0.5715, 0.1363], ["O", 0.4373, 0.3077, 0.4016], ["O", 0.4836, 0.7446, 0.1264], ["O", 0.6471, 0.4841, 0.6061], ["Si", 0.4889, 0.0901, 0.1796], ["Si", 0.761, 0.4197, 0.6517], ["O", 0.5443, 0.6581, 0.5206], ["O", 0.889, 0.7122, 0.7095], ["O", 0.0585, 0.0367, 0.3808], ["O", 0.2862, 0.9755, 0.417], ["Si", 0.1317, 0.5683, 0.9], ["O", 0.1971, 0.9731, 0.2141], ["Mg", 0.6555, 0.0069, 0.9783], ["O", 0.7948, 0.2419, 0.0753], ["O", 0.4257, 0.4678, 0.549], ["Mg", 0.3742, 0.8743, 0.8667], ["Si", 0.4732, 0.394, 0.006], ["O", 0.029, 0.5849, 0.8112], ["O", 0.4571, 0.5272, 0.9577], ["O", 0.6077, 0.1225, 0.1], ["O", 0.0917, 0.4579, 0.9724], ["O", 0.2243, 0.3101, 0.0754], ["O", 0.9041, 0.1751, 0.4745], ["Si", 0.6063, 0.6949, 0.182], ["Si", 0.5225, 0.5469, 0.603], ["O", 0.659, 0.1771, 0.905], ["O", 0.5171, 0.9165, 0.9591], ["O", 0.9025, 0.7679, 0.3688], ["Si", 0.1901, 0.9313, 0.677], ["Si", 0.0346, 0.7436, 0.322], ["O", 0.0454, 0.751, 0.1856], ["Si", 0.8907, 0.0257, 0.8497], ["O", 0.9112, 0.8744, 0.5591], ["O", 0.584, 0.5638, 0.1875], ["O", 0.3829, 0.151, 0.1217], ["Si", 0.9271, 0.0886, 0.3741], ["Mg", 0.1637, 0.2088, 0.6629], ["O", 0.0917, 0.8341, 0.6836], ["O", 0.9188, 0.7572, 0.0095], ["Mg", 0.3225, 0.282, 0.2067], ["Si", 0.1622, 0.0687, 0.867], ["Si", 0.9492, 0.8322, 0.6839], ["Si", 0.1672, 0.9567, 0.3509], ["O", 0.2099, 0.2456, 0.3261], ["Si", 0.2029, 0.9533, 0.081], ["O", 0.6112, 0.1915, 0.4822], ["O", 0.7051, 0.8196, 0.4843], ["Si", 0.5842, 0.7673, 0.4431], ["Si", 0.3893, 0.3411, 0.5285], ["Si", 0.8851, 0.2637, 0.1761], ["O", 0.4879, 0.9537, 0.1788], ["Si", 0.3965, 0.596, 0.8473], ["O", 0.8091, 0.6108, 0.9106], ["O", 0.8164, 0.0034, 0.9642], ["O", 0.2294, 0.4598, 0.3714], ["O", 0.4179, 0.4055, 0.1347], ["O", 0.6283, 0.3019, 0.2686], ["O", 0.4329, 0.3063, 0.9201], ["O", 0.2087, 0.0665, 1.0], ["O", 0.2468, 0.3181, 0.5373], ["O", 0.0364, 0.3551, 0.4348], ["O", 0.6133, 0.7428, 0.3089], ["O", 0.0972, 0.465, 0.1934], ["O", 0.2285, 0.953, 0.8144], ["O", 0.5031, 0.1211, 0.3103], ["O", 0.0021, 0.2928, 0.1007], ["O", 0.4413, 0.2533, 0.6228], ["Si", 0.0494, 0.7645, 0.0489], ["O", 0.4512, 0.0438, 0.5626], ["O", 0.0621, 0.6086, 0.3417], ["Si", 0.1077, 0.3779, 0.0832], ["Si", 0.5298, 0.1499, 0.592], ["O", 0.1562, 0.0507, 0.6301], ["O", 0.0243, 0.0657, 0.8651], ["O", 0.2712, 0.6171, 0.2094], ["O", 0.4727, 0.5701, 0.7307], ["O", 0.8351, 0.3739, 0.5429], ["O", 0.8449, 0.3722, 0.2449], ["O", 0.6098, 0.1218, 0.7], ["O", 0.705, 0.7356, 0.0862], ["O", 0.9059, 0.1505, 0.2516], ["O", 0.3188, 0.8786, 0.0472], ["O", 0.0976, 0.8894, 0.026], ["Si", 0.1758, 0.3376, 0.4132], ["Si", 0.8905, 0.6014, 0.7926], ["O", 0.8979, 0.9129, 0.7785], ["O", 0.1267, 0.8262, 0.3755], ["O", 0.7165, 0.3155, 0.7338], ["O", 0.3977, 0.7239, 0.8704], ["Si", 0.7073, 0.1865, 0.7706], ["O", 0.3118, 0.8798, 0.6203], ["Si", 0.8357, 0.8618, 0.4485], ["Si", 0.667, 0.2326, 0.0308], ["Si", 0.8189, 0.6639, 0.0374], ["Mg", 0.3058, 0.2145, 0.9694], ["O", 0.2609, 0.5523, 0.8415], ["O", 0.615, 0.3602, 0.0323], ["O", 0.8377, 0.5006, 0.7248], ["O", 0.478, 0.8565, 0.4545], ["Mg", 0.9362, 0.5034, 0.2535], ["O", 0.2222, 0.1814, 0.8195], ["O", 0.1322, 0.6747, 0.9844], ["Si", 0.555, 0.2354, 0.3621], ["Si", 0.4561, 0.8708, 0.0794], ["O", 0.0143, 0.2704, 0.6446]]}, "run_times": ["r²SCAN and HSE06 on the channel's crystal in our DFT code (4 atoms): 11 s on 16 vCPUs (Intel Xeon).", "melt, quench and vibrations of the glass with PET-MAD, 6 runs (112 atoms): 4,597 to 8,632 s each on 4 vCPUs (AMD EPYC).", "r²SCAN relaxation of the glass in our DFT code, 6 runs (112 atoms): 106 to 1,488 s each on 16 vCPUs (AMD EPYC, Intel Xeon).", "levels of the glass in our DFT code, once with HSE06 and twice with dielectric-dependent PBE0, 6 runs (112 atoms): 199 to 477 s each on 16 vCPUs (AMD EPYC, Intel Xeon).", "melt and quench of the insulator on the channel with PET-MAD, 10 runs (303 atoms): 813 to 2,478 s each on 16 vCPUs (AMD EPYC, Intel Xeon).", "r²SCAN relaxation of the stack in our DFT code, 10 runs (393 atoms): 374 to 812 s each on 16 vCPUs (AMD EPYC, Intel Xeon)."]}